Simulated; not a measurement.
{"formula": "Cu2InIrO6", "space_group": "C2/c", "property": "band gap", "method": {"name": "HSE06, without phonons or spin–orbit coupling", "program": "dft", "known_error": "In our tests on nine magnetic oxides of copper, HSE06's gap was always wider than the measured one, by 1.4 eV on average."}, "notes": ["HSE06 with spin–orbit coupling isn't set up here for magnets.", "Spin–orbit coupling, which is left out, may change this gap.", "Coordinates of k are in the reciprocal axes of the conventional cell.", "The remaining notes are on the crystal's structure and ground state.", "r²SCAN binds monovalent Cu in oxides too weakly against divalent Cu and the metal, by about 0.1 eV for each Cu atom in our test against measurement. So it makes Cu₂O unstable against CuO and Cu, though the real one is stable.", "Without a U, r²SCAN can turn an insulating oxide or halide with moments into a metal.", "r²SCAN can give a metal moments that are too large, or that the real one lacks, and can choose the wrong order."], "values": {"band_gap_eV": 1.25, "gap_type": "direct", "valence_top_at": "zone-boundary point k = (0.5, 0.5, −0.5)", "conduction_bottom_at": "zone-boundary point k = (0.5, 0.5, −0.5)", "least_direct_gap_eV": 1.25, "band_gap_with_spin_orbit_eV": null, "sizes_of_the_largest_moments_within_atomic_spheres_μB": {"Cu": 0.71, "O": 0.29}}, "structure": {"cell": {"a": 9.578, "b": 9.077, "c": 5.435, "beta": 96.88}, "sites": [["Cu", "8f", 0.1776, 0.0938, 0.3018], ["In", "4e", 0, 0.4103, 0.25], ["Ir", "4e", 0, 0.7748, 0.25], ["O", "8f", 0.109, 0.2407, 0.0726], ["O", "8f", 0.1111, 0.3969, 0.6214], ["O", "8f", 0.1242, 0.0862, 0.6368]], "relaxed_in": "r²SCAN", "starting_structure": "a calculated one from the Alexandria database"}, "ground_state": {"method": "r²SCAN", "program": "dft", "energy_above_hull_meV_per_atom": 117, "band_gap_eV": 0.0, "band_gap_with_spin_orbit_eV": 0.0, "magnetic_order": "antiferromagnetic"}, "notes_on_the_results": {"notes": ["The structure was relaxed as a metal's, since r²SCAN leaves it no gap."]}, "run_times": {"this_property": ["HSE06 single point with band energies, 2 runs (20 atoms, 75 k-points, spin-polarised): 3.1 min (bands at 10 k-points) and 3.3 min (bands at 8 k-points) on 16 vCPUs (AMD EPYC)."]}}